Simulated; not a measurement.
{"material": "amorphous Al₀.₆Si₀.₄O₁.₂₄N₀.₃₁ on GaN", "family": "amorphous insulators on GaN and silicon carbide", "design": {"channel": "GaN", "host": "Al", "guest": "Si", "share": 0.4, "nitrogen": 0.2}, "what": "one periodic stack of amorphous Al₀.₆Si₀.₄O₁.₂₄N₀.₃₁ and GaN(0001), with two interfaces", "formula": "Al32Ga120H18N138O72Si21", "method": "Quenched from the melt with the learned potential PET-MAD, and partly relaxed in r²SCAN with the channel's inner planes held. The barriers use this stack's line-up, HSE06 edges for the channel, and dielectric-dependent PBE0 edges for the vibrating glass. The channel is two mirrored halves, whose backs are capped with hydrogen and face each other across a gap.", "check_against_measurements": {"summary": "Barriers for holes were compared with 18 photoemission values from three groups, mostly of simple oxides on GaN. A change of insulator within one group's values was 0.63 eV off, against 1.03 eV for predicting no change, but among the metal oxides alone it was hardly better than predicting no change. Barriers for electrons failed the same check (1.6 eV off, no better than no change), and oxynitrides, the interface's own dipole and the other properties are unchecked.", "properties": {"barrier for holes": {"bar": "missed, with an error in a change of 0.63 eV, where 0.5 was allowed and predicting no change gives 1.03", "least_change_taken_as_resolved": "0.65 eV"}}, "failed": {"barrier for electrons": "an error in a change of 1.63 eV, against a bar of 0.50 and 1.60 for predicting no change"}}, "known_limit": "Against 12 measured cases on GaN and SiC, ten of this method's conduction edges were within about 0.8 eV, as often high as low. MgO's was about 3 eV too low, and that of an oxide of Al and Ti 1.5 eV too high. So a change in the barrier for electrons between insulators was no better than predicting none.", "caveats": ["By our own rule, a cell is partly crystallised if its cations' strongest Bragg peak is over half a perfect crystal's. Glassy ones have 0.15 to 0.4 of it, and some lie between.", "The hybrid's gaps of these glasses can miss those of real films by about 2 eV either way. Silica's is 9.9 eV against a measured 8.9 (Afanas'ev and Stesmans, 2000), and MgO's barriers on GaN are 2.3 eV for holes and 0.1 for electrons, against a measured 1.2 and 2.8 (Supardan and colleagues, 2019)."], "against_photoemission": "This very pair wasn't compared. In the check's Al₂O₃ on GaN, the insulator's conduction edge over the channel's valence edge is 0.13 eV above the median of 3 series of measurements (whose values span 0.8 eV), and the barrier for holes is within 0.1 eV of the median of 2 series of measurements (whose values span 0.8 eV). In the check's Al₀.₆₄Ti₀.₃₆O₁.₆₈ on GaN, the insulator's conduction edge over the channel's valence edge is 1.55 eV above one group's measured value, and the barrier for holes is 0.66 eV above one group's measured value. Nitrogen moves the valence edge, and this design may miss by another amount.", "quench_ps": 13.8, "partly_crystallised": false, "strongest_bragg_peak_of_the_cations": 0.21, "barriers_ev": {"electrons": 3.296, "holes": 0.222}, "r2scan_gap_at_one_k_point_ev": 0.111, "largest_force_left_ev_angstrom": 0.111, "structure_from_learned_potential": {"lattice_angstrom": [[9.567, 5.524, 0.0], [-9.567, 5.524, 0.0], [0.0, 0.0, 47.523]], "sites_fractional": [["Ga", 0.0027, 0.4985, 0.5853], ["Ga", 0.1677, 0.8335, 0.5912], ["Ga", 0.9903, 0.9871, 0.5964], ["Ga", 0.1787, 0.331, 0.5897], ["Ga", 0.3454, 0.6733, 0.5907], ["Ga", 0.3078, 0.1473, 0.59], ["Ga", 0.5067, 0.4985, 0.5899], ["Ga", 0.6887, 0.8403, 0.592], ["Ga", 0.5057, 0.0023, 0.5907], ["Ga", 0.6598, 0.3282, 0.5907], ["Ga", 0.8353, 0.6651, 0.5893], ["Ga", 0.8408, 0.1651, 0.5869], ["N", 0.1732, 0.6689, 0.5773], ["N", 0.334, 0.9944, 0.5773], ["N", 0.1536, 0.1589, 0.5754], ["N", 0.3397, 0.5041, 0.5776], ["N", 0.5143, 0.8387, 0.5782], ["N", 0.4886, 0.3192, 0.5775], ["N", 0.671, 0.6656, 0.5765], ["N", 0.8412, 0.0046, 0.5746], ["N", 0.6717, 0.1678, 0.5772], ["N", 0.8305, 0.4956, 0.5761], ["N", 0.0015, 0.8299, 0.5782], ["N", 0.0101, 0.3348, 0.5767], ["Ga", 0.169, 0.6686, 0.5356], ["Ga", 0.3334, 0.9995, 0.5358], ["Ga", 0.1639, 0.1648, 0.5355], ["Ga", 0.3341, 0.5006, 0.536], ["Ga", 0.5034, 0.8347, 0.5365], ["Ga", 0.4978, 0.3309, 0.5362], ["Ga", 0.6671, 0.6671, 0.5356], ["Ga", 0.8349, 0.9998, 0.535], ["Ga", 0.6669, 0.1667, 0.5357], ["Ga", 0.8316, 0.4996, 0.5351], ["Ga", 0.0005, 0.8346, 0.5364], ["Ga", 0.0019, 0.3325, 0.535], ["N", 0.0, 0.5, 0.5223], ["N", 0.1667, 0.8333, 0.5223], ["N", 0.0, 0.0, 0.5223], ["N", 0.1667, 0.3333, 0.5223], ["N", 0.3333, 0.6667, 0.5223], ["N", 0.3333, 0.1667, 0.5223], ["N", 0.5, 0.5, 0.5223], ["N", 0.6667, 0.8333, 0.5223], ["N", 0.5, 0.0, 0.5223], ["N", 0.6667, 0.3333, 0.5223], ["N", 0.8333, 0.6667, 0.5223], ["N", 0.8333, 0.1667, 0.5223], ["Ga", 0.0, 0.5, 0.4811], ["Ga", 0.1667, 0.8333, 0.4811], ["Ga", 0.0, 0.0, 0.4811], ["Ga", 0.1667, 0.3333, 0.4811], ["Ga", 0.3333, 0.6667, 0.4811], ["Ga", 0.3333, 0.1667, 0.4811], ["Ga", 0.5, 0.5, 0.4811], ["Ga", 0.6667, 0.8333, 0.4811], ["Ga", 0.5, 0.0, 0.4811], ["Ga", 0.6667, 0.3333, 0.4811], ["Ga", 0.8333, 0.6667, 0.4811], ["Ga", 0.8333, 0.1667, 0.4811], ["N", 0.1667, 0.6667, 0.4676], ["N", 0.3333, 1.0, 0.4676], ["N", 0.1667, 0.1667, 0.4676], ["N", 0.3333, 0.5, 0.4676], ["N", 0.5, 0.8333, 0.4676], ["N", 0.5, 0.3333, 0.4676], ["N", 0.6667, 0.6667, 0.4676], ["N", 0.8333, 1.0, 0.4676], ["N", 0.6667, 0.1667, 0.4676], ["N", 0.8333, 0.5, 0.4676], ["N", 0.0, 0.8333, 0.4676], ["N", 1.0, 0.3333, 0.4676], ["Ga", 0.1667, 0.6667, 0.4264], ["Ga", 0.3333, 1.0, 0.4264], ["Ga", 0.1667, 0.1667, 0.4264], ["Ga", 0.3333, 0.5, 0.4264], ["Ga", 0.5, 0.8333, 0.4264], ["Ga", 0.5, 0.3333, 0.4264], ["Ga", 0.6667, 0.6667, 0.4264], ["Ga", 0.8333, 1.0, 0.4264], ["Ga", 0.6667, 0.1667, 0.4264], ["Ga", 0.8333, 0.5, 0.4264], ["Ga", 0.0, 0.8333, 0.4264], ["Ga", 1.0, 0.3333, 0.4264], ["N", 0.0, 0.5, 0.413], ["N", 0.1667, 0.8333, 0.413], ["N", 0.0, 0.0, 0.413], ["N", 0.1667, 0.3333, 0.413], ["N", 0.3333, 0.6667, 0.413], ["N", 0.3333, 0.1667, 0.413], ["N", 0.5, 0.5, 0.413], ["N", 0.6667, 0.8333, 0.413], ["N", 0.5, 0.0, 0.413], ["N", 0.6667, 0.3333, 0.413], ["N", 0.8333, 0.6667, 0.413], ["N", 0.8333, 0.1667, 0.413], ["Ga", 0.0, 0.5, 0.3718], ["Ga", 0.1667, 0.8333, 0.3718], ["Ga", 0.0, 0.0, 0.3718], ["Ga", 0.1667, 0.3333, 0.3718], ["Ga", 0.3333, 0.6667, 0.3718], ["Ga", 0.3333, 0.1667, 0.3718], ["Ga", 0.5, 0.5, 0.3718], ["Ga", 0.6667, 0.8333, 0.3718], ["Ga", 0.5, 0.0, 0.3718], ["Ga", 0.6667, 0.3333, 0.3718], ["Ga", 0.8333, 0.6667, 0.3718], ["Ga", 0.8333, 0.1667, 0.3718], ["N", 0.1667, 0.6667, 0.3583], ["N", 0.3333, 1.0, 0.3583], ["N", 0.1667, 0.1667, 0.3583], ["N", 0.3333, 0.5, 0.3583], ["N", 0.5, 0.8333, 0.3583], ["N", 0.5, 0.3333, 0.3583], ["N", 0.6667, 0.6667, 0.3583], ["N", 0.8333, 1.0, 0.3583], ["N", 0.6667, 0.1667, 0.3583], ["N", 0.8333, 0.5, 0.3583], ["N", 0.0, 0.8333, 0.3583], ["N", 1.0, 0.3333, 0.3583], ["H", 0.3333, 1.0, 0.3369], ["H", 0.1667, 0.1667, 0.3369], ["H", 0.3333, 0.5, 0.3369], ["H", 0.5, 0.8333, 0.3369], ["H", 0.6667, 0.6667, 0.3369], ["H", 0.6667, 0.1667, 0.3369], ["H", 0.8333, 0.5, 0.3369], ["H", 0.0, 0.8333, 0.3369], ["H", 1.0, 0.3333, 0.3369], ["Ga", 0.0053, 0.5072, 0.999], ["Ga", 0.1645, 0.839, 0.0015], ["Ga", 0.9941, 0.9973, 0.001], ["Ga", 0.1738, 0.3369, 0.0018], ["Ga", 0.3368, 0.6688, 0.9998], ["Ga", 0.3356, 0.1672, 0.0013], ["Ga", 0.5023, 0.5033, 0.0013], ["Ga", 0.6681, 0.8459, 0.0013], ["Ga", 0.4895, 0.9981, 0.0015], ["Ga", 0.6643, 0.3351, 0.9997], ["Ga", 0.8298, 0.6638, 0.0033], ["Ga", 0.8339, 0.1754, 0.9988], ["N", 0.1707, 0.6715, 0.0127], ["N", 0.3308, 0.0013, 0.0163], ["N", 0.1645, 0.1646, 0.0125], ["N", 0.3368, 0.5038, 0.0142], ["N", 0.4987, 0.8359, 0.0141], ["N", 0.5018, 0.3375, 0.0142], ["N", 0.6658, 0.6748, 0.0132], ["N", 0.8352, 0.011, 0.0137], ["N", 0.663, 0.1662, 0.0115], ["N", 0.835, 0.4976, 0.0137], ["N", 0.9932, 0.8326, 0.0152], ["N", 0.0035, 0.3376, 0.0127], ["Ga", 0.1673, 0.6673, 0.0544], ["Ga", 0.333, 0.9999, 0.056], ["Ga", 0.1665, 0.1659, 0.0547], ["Ga", 0.3341, 0.501, 0.0553], ["Ga", 0.4994, 0.8334, 0.0551], ["Ga", 0.5005, 0.3336, 0.0551], ["Ga", 0.6664, 0.6679, 0.055], ["Ga", 0.834, 0.0019, 0.055], ["Ga", 0.6663, 0.1666, 0.0542], ["Ga", 0.834, 0.499, 0.0549], ["Ga", 0.9998, 0.8336, 0.0556], ["Ga", 0.0002, 0.334, 0.0544], ["N", 0.0, 0.5, 0.0681], ["N", 0.1667, 0.8333, 0.0681], ["N", 0.0, 0.0, 0.0681], ["N", 0.1667, 0.3333, 0.0681], ["N", 0.3333, 0.6667, 0.0681], ["N", 0.3333, 0.1667, 0.0681], ["N", 0.5, 0.5, 0.0681], ["N", 0.6667, 0.8333, 0.0681], ["N", 0.5, 0.0, 0.0681], ["N", 0.6667, 0.3333, 0.0681], ["N", 0.8333, 0.6667, 0.0681], ["N", 0.8333, 0.1667, 0.0681], ["Ga", 0.0, 0.5, 0.1093], ["Ga", 0.1667, 0.8333, 0.1093], ["Ga", 0.0, 0.0, 0.1093], ["Ga", 0.1667, 0.3333, 0.1093], ["Ga", 0.3333, 0.6667, 0.1093], ["Ga", 0.3333, 0.1667, 0.1093], ["Ga", 0.5, 0.5, 0.1093], ["Ga", 0.6667, 0.8333, 0.1093], ["Ga", 0.5, 0.0, 0.1093], ["Ga", 0.6667, 0.3333, 0.1093], ["Ga", 0.8333, 0.6667, 0.1093], ["Ga", 0.8333, 0.1667, 0.1093], ["N", 0.1667, 0.6667, 0.1228], ["N", 0.3333, 1.0, 0.1228], ["N", 0.1667, 0.1667, 0.1228], ["N", 0.3333, 0.5, 0.1228], ["N", 0.5, 0.8333, 0.1228], ["N", 0.5, 0.3333, 0.1228], ["N", 0.6667, 0.6667, 0.1228], ["N", 0.8333, 1.0, 0.1228], ["N", 0.6667, 0.1667, 0.1228], ["N", 0.8333, 0.5, 0.1228], ["N", 0.0, 0.8333, 0.1228], ["N", 1.0, 0.3333, 0.1228], ["Ga", 0.1667, 0.6667, 0.164], ["Ga", 0.3333, 1.0, 0.164], ["Ga", 0.1667, 0.1667, 0.164], ["Ga", 0.3333, 0.5, 0.164], ["Ga", 0.5, 0.8333, 0.164], ["Ga", 0.5, 0.3333, 0.164], ["Ga", 0.6667, 0.6667, 0.164], ["Ga", 0.8333, 1.0, 0.164], ["Ga", 0.6667, 0.1667, 0.164], ["Ga", 0.8333, 0.5, 0.164], ["Ga", 0.0, 0.8333, 0.164], ["Ga", 1.0, 0.3333, 0.164], ["N", 0.0, 0.5, 0.1774], ["N", 0.1667, 0.8333, 0.1774], ["N", 0.0, 0.0, 0.1774], ["N", 0.1667, 0.3333, 0.1774], ["N", 0.3333, 0.6667, 0.1774], ["N", 0.3333, 0.1667, 0.1774], ["N", 0.5, 0.5, 0.1774], ["N", 0.6667, 0.8333, 0.1774], ["N", 0.5, 0.0, 0.1774], ["N", 0.6667, 0.3333, 0.1774], ["N", 0.8333, 0.6667, 0.1774], ["N", 0.8333, 0.1667, 0.1774], ["Ga", 0.0, 0.5, 0.2186], ["Ga", 0.1667, 0.8333, 0.2186], ["Ga", 0.0, 0.0, 0.2186], ["Ga", 0.1667, 0.3333, 0.2186], ["Ga", 0.3333, 0.6667, 0.2186], ["Ga", 0.3333, 0.1667, 0.2186], ["Ga", 0.5, 0.5, 0.2186], ["Ga", 0.6667, 0.8333, 0.2186], ["Ga", 0.5, 0.0, 0.2186], ["Ga", 0.6667, 0.3333, 0.2186], ["Ga", 0.8333, 0.6667, 0.2186], ["Ga", 0.8333, 0.1667, 0.2186], ["N", 0.1667, 0.6667, 0.2321], ["N", 0.3333, 1.0, 0.2321], ["N", 0.1667, 0.1667, 0.2321], ["N", 0.3333, 0.5, 0.2321], ["N", 0.5, 0.8333, 0.2321], ["N", 0.5, 0.3333, 0.2321], ["N", 0.6667, 0.6667, 0.2321], ["N", 0.8333, 1.0, 0.2321], ["N", 0.6667, 0.1667, 0.2321], ["N", 0.8333, 0.5, 0.2321], ["N", 0.0, 0.8333, 0.2321], ["N", 1.0, 0.3333, 0.2321], ["H", 0.3333, 1.0, 0.2535], ["H", 0.1667, 0.1667, 0.2535], ["H", 0.3333, 0.5, 0.2535], ["H", 0.5, 0.8333, 0.2535], ["H", 0.6667, 0.6667, 0.2535], ["H", 0.6667, 0.1667, 0.2535], ["H", 0.8333, 0.5, 0.2535], ["H", 0.0, 0.8333, 0.2535], ["H", 1.0, 0.3333, 0.2535], ["O", 0.9136, 0.6245, 0.8781], ["Al", 0.8321, 0.3303, 0.6398], ["Si", 0.3861, 0.3918, 0.6454], ["N", 0.6711, 0.3281, 0.6315], ["N", 0.2086, 0.8263, 0.7159], ["Al", 0.687, 0.3803, 0.704], ["Al", 0.5466, 0.8022, 0.8175], ["Al", 0.3987, 0.921, 0.8367], ["O", 0.9924, 0.263, 0.8174], ["O", 0.1535, 0.7713, 0.6336], ["N", 0.1181, 0.9051, 0.872], ["O", 0.6536, 0.7429, 0.8274], ["O", 0.1838, 0.5632, 0.8648], ["Si", 0.7565, 0.8674, 0.6566], ["N", 0.1499, 0.8789, 0.9643], ["Al", 0.3667, 0.5071, 0.9448], ["O", 0.6951, 0.5224, 0.8336], ["Al", 0.8409, 0.0094, 0.8781], ["Si", 0.334, 0.186, 0.8331], ["O", 0.3149, 0.0097, 0.9179], ["O", 0.4138, 0.7549, 0.8421], ["N", 0.6062, 0.7338, 0.6677], ["Al", 0.3513, 0.8518, 0.6489], ["O", 0.6995, 0.031, 0.8718], ["Si", 0.7924, 0.9307, 0.9408], ["Al", 0.5398, 0.9406, 0.7694], ["O", 0.4258, 0.9462, 0.9632], ["O", 0.3951, 0.1186, 0.7199], ["O", 0.1128, 0.181, 0.7639], ["Al", 0.3005, 0.0362, 0.8826], ["O", 0.8876, 0.6169, 0.7509], ["O", 0.1989, 0.3653, 0.9624], ["Al", 0.2727, 0.6703, 0.7746], ["N", 0.6821, 0.5324, 0.9091], ["O", 0.9029, 0.7765, 0.8222], ["Al", 0.9718, 0.8902, 0.8502], ["O", 0.148, 0.3051, 0.8653], ["O", 0.3569, 0.7492, 0.6784], ["O", 0.4809, 0.0125, 0.6294], ["Si", 0.9356, 0.4982, 0.7506], ["O", 0.375, 0.9969, 0.6721], ["Al", 0.7656, 0.7186, 0.9018], ["Al", 0.6826, 0.6752, 0.6943], ["Si", 0.2703, 0.2827, 0.7785], ["O", 0.9494, 0.9741, 0.7282], ["O", 0.5159, 0.877, 0.9114], ["O", 0.6571, 0.9415, 0.746], ["O", 0.723, 0.364, 0.8684], ["O", 0.77, 0.0177, 0.6688], ["O", 0.6335, 0.1461, 0.915], ["O", 0.1025, 0.6124, 0.7546], ["Al", 0.1929, 0.1289, 0.652], ["O", 0.6392, 0.2416, 0.682], ["O", 0.9835, 0.4891, 0.6257], ["O", 0.6939, 0.5222, 0.6825], ["N", 0.5197, 0.1014, 0.7672], ["O", 0.3467, 0.5036, 0.9099], ["O", 0.3905, 0.6713, 0.9612], ["O", 0.9221, 0.4856, 0.8273], ["Al", 0.8994, 0.3429, 0.8067], ["O", 0.4751, 0.7406, 0.7821], ["Si", 0.2379, 0.6559, 0.837], ["O", 0.8288, 0.651, 0.9643], ["N", 0.8173, 0.8837, 0.6234], ["Al", 0.7028, 0.559, 0.753], ["O", 0.0413, 0.5043, 0.9604], ["O", 0.0753, 0.4076, 0.9143], ["O", 0.8653, 0.0419, 0.916], ["N", 0.0424, 0.1354, 0.6673], ["Si", 0.0886, 0.2252, 0.8364], ["O", 0.3492, 0.6638, 0.7394], ["O", 0.8743, 0.9255, 0.776], ["N", 0.5542, 0.9725, 0.8095], ["O", 0.3703, 0.7122, 0.6291], ["O", 0.8535, 0.4312, 0.9171], ["Si", 0.7385, 0.6688, 0.8166], ["Si", 0.3085, 0.9982, 0.9507], ["Si", 0.486, 0.2177, 0.7475], ["Si", 0.0454, 0.765, 0.8924], ["O", 0.9206, 0.313, 0.6719], ["O", 0.8609, 0.2306, 0.9588], ["Al", 0.9998, 0.9923, 0.6927], ["Si", 0.0035, 0.6336, 0.641], ["O", 0.8535, 0.8336, 0.6811], ["Si", 0.9921, 0.4592, 0.6913], ["O", 0.4462, 0.0005, 0.8715], ["O", 0.9199, 0.9401, 0.9626], ["O", 0.6776, 0.3579, 0.9603], ["N", 0.3636, 0.2075, 0.7699], ["N", 0.3898, 0.0799, 0.8172], ["Al", 0.3149, 0.0228, 0.7801], ["O", 0.3542, 0.4769, 0.6688], ["O", 0.7018, 0.7737, 0.9296], ["O", 0.8218, 0.8397, 0.8744], ["O", 0.8606, 0.6356, 0.631], ["O", 0.2425, 0.3079, 0.6261], ["O", 0.8671, 0.1981, 0.6277], ["O", 0.9467, 0.7922, 0.9162], ["Al", 0.1278, 0.7888, 0.7506], ["O", 0.3685, 0.1519, 0.9647], ["O", 0.1232, 0.9403, 0.765], ["O", 0.5105, 0.4981, 0.9617], ["Al", 0.2656, 0.694, 0.7105], ["Si", 0.758, 0.4171, 0.8353], ["O", 0.6696, 0.9247, 0.9635], ["Al", 0.0378, 0.5404, 0.9234], ["O", 0.3504, 0.4467, 0.7687], ["Al", 0.0418, 0.3455, 0.9487], ["O", 0.9774, 0.0605, 0.8495], ["O", 0.1725, 0.0338, 0.6209], ["Al", 0.4705, 0.6169, 0.7547], ["N", 0.6512, 0.6779, 0.7332], ["Al", 0.4915, 0.8436, 0.9461], ["Al", 0.6844, 0.498, 0.6443], ["O", 0.8964, 0.3714, 0.7704], ["Al", 0.7614, 0.8696, 0.7463], ["O", 0.3849, 0.243, 0.6563], ["Al", 0.5149, 0.165, 0.6548], ["O", 0.126, 0.7078, 0.9119], ["Si", 0.7812, 0.4833, 0.8918], ["N", 0.6168, 0.3789, 0.7382], ["N", 0.3491, 0.2018, 0.8668], ["O", 0.2849, 0.8438, 0.7734], ["Al", 0.2085, 0.4499, 0.8864], ["O", 0.2124, 0.5806, 0.8063], ["O", 0.1687, 0.0182, 0.6863], ["Si", 0.5633, 0.1315, 0.8034], ["N", 0.2282, 0.2339, 0.8151], ["Si", 0.0223, 0.0133, 0.7607], ["Si", 0.9108, 0.1572, 0.6589], ["Al", 0.4249, 0.6541, 0.6601], ["O", 0.8793, 0.4293, 0.7169], ["Si", 0.2876, 0.9854, 0.701], ["Al", 0.9751, 0.814, 0.9518], ["N", 0.7008, 0.2741, 0.8145], ["O", 0.9767, 0.577, 0.673], ["O", 0.2202, 0.7927, 0.834], ["N", 0.5351, 0.4976, 0.6286], ["Si", 0.5766, 0.0174, 0.8923], ["Al", 0.6682, 0.5106, 0.9466], ["O", 0.1426, 0.5166, 0.7023], ["O", 0.6783, 0.6113, 0.7853], ["Al", 0.7442, 0.2733, 0.9373]]}, "structure_after_r2scan": {"lattice_angstrom": [[9.567, 5.524, 0.0], [-9.567, 5.524, 0.0], [0.0, 0.0, 47.523]], "sites_fractional": [["Ga", 0.9987, 0.4955, 0.587], ["Ga", 0.1654, 0.8329, 0.592], ["Ga", 0.9876, 0.986, 0.5964], ["Ga", 0.1764, 0.3301, 0.5896], ["Ga", 0.343, 0.6728, 0.5907], ["Ga", 0.3064, 0.1466, 0.5898], ["Ga", 0.5037, 0.4978, 0.5896], ["Ga", 0.6874, 0.8404, 0.5921], ["Ga", 0.5042, 0.0018, 0.5902], ["Ga", 0.6583, 0.3287, 0.5901], ["Ga", 0.8336, 0.6647, 0.5896], ["Ga", 0.8377, 0.1658, 0.5886], ["N", 0.1695, 0.6669, 0.5777], ["N", 0.3317, 0.9929, 0.577], ["N", 0.152, 0.1581, 0.5754], ["N", 0.3372, 0.5037, 0.5773], ["N", 0.5127, 0.838, 0.5779], ["N", 0.486, 0.3189, 0.577], ["N", 0.67, 0.6657, 0.5764], ["N", 0.8398, 0.0067, 0.5749], ["N", 0.6702, 0.1677, 0.5769], ["N", 0.8299, 0.4963, 0.5759], ["N", 0.9999, 0.8297, 0.5783], ["N", 0.0075, 0.3335, 0.5772], ["Ga", 0.168, 0.6679, 0.5361], ["Ga", 0.333, 0.9992, 0.5359], ["Ga", 0.1637, 0.1648, 0.5356], ["Ga", 0.3338, 0.5007, 0.536], ["Ga", 0.5033, 0.8346, 0.5366], ["Ga", 0.4974, 0.3307, 0.5361], ["Ga", 0.6673, 0.6673, 0.5357], ["Ga", 0.8349, 0.0007, 0.5354], ["Ga", 0.6672, 0.1668, 0.5358], ["Ga", 0.832, 0.4998, 0.5353], ["Ga", 0.0003, 0.8345, 0.5366], ["Ga", 0.0014, 0.3324, 0.5356], ["N", 0.0, 0.5, 0.5223], ["N", 0.1667, 0.8333, 0.5223], ["N", 0.0, 0.0, 0.5223], ["N", 0.1667, 0.3333, 0.5223], ["N", 0.3333, 0.6667, 0.5223], ["N", 0.3333, 0.1667, 0.5223], ["N", 0.5, 0.5, 0.5223], ["N", 0.6667, 0.8333, 0.5223], ["N", 0.5, 0.0, 0.5223], ["N", 0.6667, 0.3333, 0.5223], ["N", 0.8333, 0.6667, 0.5223], ["N", 0.8333, 0.1667, 0.5223], ["Ga", 0.0, 0.5, 0.4811], ["Ga", 0.1667, 0.8333, 0.4811], ["Ga", 0.0, 0.0, 0.4811], ["Ga", 0.1667, 0.3333, 0.4811], ["Ga", 0.3333, 0.6667, 0.4811], ["Ga", 0.3333, 0.1667, 0.4811], ["Ga", 0.5, 0.5, 0.4811], ["Ga", 0.6667, 0.8333, 0.4811], ["Ga", 0.5, 0.0, 0.4811], ["Ga", 0.6667, 0.3333, 0.4811], ["Ga", 0.8333, 0.6667, 0.4811], ["Ga", 0.8333, 0.1667, 0.4811], ["N", 0.1667, 0.6667, 0.4676], ["N", 0.3333, 1.0, 0.4676], ["N", 0.1667, 0.1667, 0.4676], ["N", 0.3333, 0.5, 0.4676], ["N", 0.5, 0.8333, 0.4676], ["N", 0.5, 0.3333, 0.4676], ["N", 0.6667, 0.6667, 0.4676], ["N", 0.8333, 1.0, 0.4676], ["N", 0.6667, 0.1667, 0.4676], ["N", 0.8333, 0.5, 0.4676], ["N", 0.0, 0.8333, 0.4676], ["N", 1.0, 0.3333, 0.4676], ["Ga", 0.1667, 0.6667, 0.4264], ["Ga", 0.3333, 1.0, 0.4264], ["Ga", 0.1667, 0.1667, 0.4264], ["Ga", 0.3333, 0.5, 0.4264], ["Ga", 0.5, 0.8333, 0.4264], ["Ga", 0.5, 0.3333, 0.4264], ["Ga", 0.6667, 0.6667, 0.4264], ["Ga", 0.8333, 1.0, 0.4264], ["Ga", 0.6667, 0.1667, 0.4264], ["Ga", 0.8333, 0.5, 0.4264], ["Ga", 0.0, 0.8333, 0.4264], ["Ga", 1.0, 0.3333, 0.4264], ["N", 0.0, 0.5, 0.413], ["N", 0.1667, 0.8333, 0.413], ["N", 0.0, 0.0, 0.413], ["N", 0.1667, 0.3333, 0.413], ["N", 0.3333, 0.6667, 0.413], ["N", 0.3333, 0.1667, 0.413], ["N", 0.5, 0.5, 0.413], ["N", 0.6667, 0.8333, 0.413], ["N", 0.5, 0.0, 0.413], ["N", 0.6667, 0.3333, 0.413], ["N", 0.8333, 0.6667, 0.413], ["N", 0.8333, 0.1667, 0.413], ["Ga", 0.0, 0.5, 0.3718], ["Ga", 0.1667, 0.8333, 0.3718], ["Ga", 0.0, 0.0, 0.3718], ["Ga", 0.1667, 0.3333, 0.3718], ["Ga", 0.3333, 0.6667, 0.3718], ["Ga", 0.3333, 0.1667, 0.3718], ["Ga", 0.5, 0.5, 0.3718], ["Ga", 0.6667, 0.8333, 0.3718], ["Ga", 0.5, 0.0, 0.3718], ["Ga", 0.6667, 0.3333, 0.3718], ["Ga", 0.8333, 0.6667, 0.3718], ["Ga", 0.8333, 0.1667, 0.3718], ["N", 0.1667, 0.6667, 0.3583], ["N", 0.3333, 1.0, 0.3583], ["N", 0.1667, 0.1667, 0.3583], ["N", 0.3333, 0.5, 0.3583], ["N", 0.5, 0.8333, 0.3583], ["N", 0.5, 0.3333, 0.3583], ["N", 0.6667, 0.6667, 0.3583], ["N", 0.8333, 1.0, 0.3583], ["N", 0.6667, 0.1667, 0.3583], ["N", 0.8333, 0.5, 0.3583], ["N", 0.0, 0.8333, 0.3583], ["N", 1.0, 0.3333, 0.3583], ["H", 0.3333, 1.0, 0.3369], ["H", 0.1667, 0.1667, 0.3369], ["H", 0.3333, 0.5, 0.3369], ["H", 0.5, 0.8333, 0.3369], ["H", 0.6667, 0.6667, 0.3369], ["H", 0.6667, 0.1667, 0.3369], ["H", 0.8333, 0.5, 0.3369], ["H", 0.0, 0.8333, 0.3369], ["H", 1.0, 0.3333, 0.3369], ["Ga", 0.0042, 0.5053, 0.9985], ["Ga", 0.1635, 0.8378, 0.0012], ["Ga", 0.9928, 0.9953, 0.0005], ["Ga", 0.1722, 0.3357, 0.0014], ["Ga", 0.3359, 0.6676, 0.9994], ["Ga", 0.3346, 0.1656, 0.0008], ["Ga", 0.5007, 0.5019, 0.0008], ["Ga", 0.6671, 0.8448, 0.0008], ["Ga", 0.4882, 0.9964, 0.001], ["Ga", 0.6633, 0.3338, 0.9993], ["Ga", 0.8284, 0.6622, 0.0029], ["Ga", 0.8326, 0.1739, 0.9984], ["N", 0.1697, 0.6699, 0.0126], ["N", 0.3304, 0.0002, 0.0162], ["N", 0.1634, 0.1634, 0.0123], ["N", 0.3356, 0.5025, 0.0141], ["N", 0.4981, 0.835, 0.014], ["N", 0.5008, 0.3366, 0.014], ["N", 0.6645, 0.6736, 0.0131], ["N", 0.8341, 0.0095, 0.0135], ["N", 0.6619, 0.1651, 0.0115], ["N", 0.8341, 0.4963, 0.0136], ["N", 0.9918, 0.8311, 0.0151], ["N", 0.0023, 0.3362, 0.0127], ["Ga", 0.1672, 0.667, 0.0541], ["Ga", 0.333, 0.9999, 0.0558], ["Ga", 0.1663, 0.1657, 0.0544], ["Ga", 0.334, 0.5009, 0.055], ["Ga", 0.4993, 0.8334, 0.0549], ["Ga", 0.5004, 0.3336, 0.0548], ["Ga", 0.6661, 0.6678, 0.0547], ["Ga", 0.8338, 0.0018, 0.0547], ["Ga", 0.666, 0.1664, 0.0539], ["Ga", 0.834, 0.4989, 0.0547], ["Ga", 0.9994, 0.8334, 0.0554], ["Ga", 0.0, 0.3338, 0.0542], ["N", 0.0, 0.5, 0.0681], ["N", 0.1667, 0.8333, 0.0681], ["N", 0.0, 0.0, 0.0681], ["N", 0.1667, 0.3333, 0.0681], ["N", 0.3333, 0.6667, 0.0681], ["N", 0.3333, 0.1667, 0.0681], ["N", 0.5, 0.5, 0.0681], ["N", 0.6667, 0.8333, 0.0681], ["N", 0.5, 0.0, 0.0681], ["N", 0.6667, 0.3333, 0.0681], ["N", 0.8333, 0.6667, 0.0681], ["N", 0.8333, 0.1667, 0.0681], ["Ga", 0.0, 0.5, 0.1093], ["Ga", 0.1667, 0.8333, 0.1093], ["Ga", 0.0, 0.0, 0.1093], ["Ga", 0.1667, 0.3333, 0.1093], ["Ga", 0.3333, 0.6667, 0.1093], ["Ga", 0.3333, 0.1667, 0.1093], ["Ga", 0.5, 0.5, 0.1093], ["Ga", 0.6667, 0.8333, 0.1093], ["Ga", 0.5, 0.0, 0.1093], ["Ga", 0.6667, 0.3333, 0.1093], ["Ga", 0.8333, 0.6667, 0.1093], ["Ga", 0.8333, 0.1667, 0.1093], ["N", 0.1667, 0.6667, 0.1228], ["N", 0.3333, 1.0, 0.1228], ["N", 0.1667, 0.1667, 0.1228], ["N", 0.3333, 0.5, 0.1228], ["N", 0.5, 0.8333, 0.1228], ["N", 0.5, 0.3333, 0.1228], ["N", 0.6667, 0.6667, 0.1228], ["N", 0.8333, 1.0, 0.1228], ["N", 0.6667, 0.1667, 0.1228], ["N", 0.8333, 0.5, 0.1228], ["N", 0.0, 0.8333, 0.1228], ["N", 1.0, 0.3333, 0.1228], ["Ga", 0.1667, 0.6667, 0.164], ["Ga", 0.3333, 1.0, 0.164], ["Ga", 0.1667, 0.1667, 0.164], ["Ga", 0.3333, 0.5, 0.164], ["Ga", 0.5, 0.8333, 0.164], ["Ga", 0.5, 0.3333, 0.164], ["Ga", 0.6667, 0.6667, 0.164], ["Ga", 0.8333, 1.0, 0.164], ["Ga", 0.6667, 0.1667, 0.164], ["Ga", 0.8333, 0.5, 0.164], ["Ga", 0.0, 0.8333, 0.164], ["Ga", 1.0, 0.3333, 0.164], ["N", 0.0, 0.5, 0.1774], ["N", 0.1667, 0.8333, 0.1774], ["N", 0.0, 0.0, 0.1774], ["N", 0.1667, 0.3333, 0.1774], ["N", 0.3333, 0.6667, 0.1774], ["N", 0.3333, 0.1667, 0.1774], ["N", 0.5, 0.5, 0.1774], ["N", 0.6667, 0.8333, 0.1774], ["N", 0.5, 0.0, 0.1774], ["N", 0.6667, 0.3333, 0.1774], ["N", 0.8333, 0.6667, 0.1774], ["N", 0.8333, 0.1667, 0.1774], ["Ga", 0.0, 0.5, 0.2186], ["Ga", 0.1667, 0.8333, 0.2186], ["Ga", 0.0, 0.0, 0.2186], ["Ga", 0.1667, 0.3333, 0.2186], ["Ga", 0.3333, 0.6667, 0.2186], ["Ga", 0.3333, 0.1667, 0.2186], ["Ga", 0.5, 0.5, 0.2186], ["Ga", 0.6667, 0.8333, 0.2186], ["Ga", 0.5, 0.0, 0.2186], ["Ga", 0.6667, 0.3333, 0.2186], ["Ga", 0.8333, 0.6667, 0.2186], ["Ga", 0.8333, 0.1667, 0.2186], ["N", 0.1667, 0.6667, 0.2321], ["N", 0.3333, 1.0, 0.2321], ["N", 0.1667, 0.1667, 0.2321], ["N", 0.3333, 0.5, 0.2321], ["N", 0.5, 0.8333, 0.2321], ["N", 0.5, 0.3333, 0.2321], ["N", 0.6667, 0.6667, 0.2321], ["N", 0.8333, 1.0, 0.2321], ["N", 0.6667, 0.1667, 0.2321], ["N", 0.8333, 0.5, 0.2321], ["N", 0.0, 0.8333, 0.2321], ["N", 1.0, 0.3333, 0.2321], ["H", 0.3333, 1.0, 0.2535], ["H", 0.1667, 0.1667, 0.2535], ["H", 0.3333, 0.5, 0.2535], ["H", 0.5, 0.8333, 0.2535], ["H", 0.6667, 0.6667, 0.2535], ["H", 0.6667, 0.1667, 0.2535], ["H", 0.8333, 0.5, 0.2535], ["H", 0.0, 0.8333, 0.2535], ["H", 1.0, 0.3333, 0.2535], ["O", 0.9096, 0.6199, 0.8783], ["Al", 0.8067, 0.3186, 0.6451], ["Si", 0.3818, 0.3931, 0.6451], ["N", 0.6598, 0.329, 0.6299], ["N", 0.2139, 0.8303, 0.7151], ["Al", 0.6927, 0.3814, 0.7036], ["Al", 0.5417, 0.7986, 0.8174], ["Al", 0.3968, 0.9202, 0.8363], ["O", 0.9883, 0.2571, 0.8165], ["O", 0.1477, 0.7655, 0.6337], ["N", 0.1141, 0.9002, 0.8719], ["O", 0.6481, 0.738, 0.8273], ["O", 0.1779, 0.5662, 0.8653], ["Si", 0.7575, 0.8662, 0.6569], ["N", 0.1471, 0.8767, 0.9641], ["Al", 0.3637, 0.5049, 0.9442], ["O", 0.6943, 0.5199, 0.8338], ["Al", 0.839, 0.0074, 0.8778], ["Si", 0.331, 0.1844, 0.8339], ["O", 0.3109, 0.0056, 0.9176], ["O", 0.4088, 0.7513, 0.842], ["N", 0.6072, 0.731, 0.6674], ["Al", 0.3536, 0.8543, 0.6489], ["O", 0.6969, 0.0284, 0.872], ["Si", 0.79, 0.9272, 0.9405], ["Al", 0.5217, 0.9321, 0.7692], ["O", 0.4235, 0.9435, 0.963], ["O", 0.4052, 0.1252, 0.718], ["O", 0.1081, 0.1757, 0.7639], ["Al", 0.2959, 0.0341, 0.8822], ["O", 0.8807, 0.6126, 0.7504], ["O", 0.196, 0.3631, 0.9621], ["Al", 0.2701, 0.6636, 0.7749], ["N", 0.677, 0.528, 0.9086], ["O", 0.8988, 0.7748, 0.8221], ["Al", 0.9688, 0.8874, 0.8503], ["O", 0.1434, 0.307, 0.8643], ["O", 0.3623, 0.7547, 0.6783], ["O", 0.4801, 0.0137, 0.6287], ["Si", 0.9353, 0.5009, 0.7509], ["O", 0.3778, 0.0021, 0.6713], ["Al", 0.7615, 0.7145, 0.9014], ["Al", 0.6821, 0.674, 0.6947], ["Si", 0.266, 0.2788, 0.7783], ["O", 0.9479, 0.9716, 0.728], ["O", 0.5109, 0.8718, 0.911], ["O", 0.644, 0.9325, 0.7468], ["O", 0.7215, 0.3594, 0.8681], ["O", 0.7696, 0.0156, 0.6695], ["O", 0.6279, 0.1402, 0.9153], ["O", 0.1028, 0.6178, 0.7544], ["Al", 0.1923, 0.1271, 0.6521], ["O", 0.6638, 0.2535, 0.6778], ["O", 0.9698, 0.4803, 0.6268], ["O", 0.6908, 0.5195, 0.6821], ["N", 0.5186, 0.1031, 0.767], ["O", 0.3413, 0.5033, 0.9095], ["O", 0.3889, 0.6691, 0.9611], ["O", 0.9216, 0.4839, 0.8274], ["Al", 0.8987, 0.3417, 0.8066], ["O", 0.4662, 0.7305, 0.7828], ["Si", 0.2333, 0.6552, 0.8368], ["O", 0.8251, 0.6473, 0.964], ["N", 0.8158, 0.8845, 0.6232], ["Al", 0.6984, 0.5553, 0.7529], ["O", 0.038, 0.5, 0.9601], ["O", 0.0702, 0.4033, 0.9137], ["O", 0.8633, 0.0398, 0.9161], ["N", 0.0405, 0.1316, 0.6663], ["Si", 0.0857, 0.2225, 0.8358], ["O", 0.3473, 0.6609, 0.7392], ["O", 0.8707, 0.921, 0.7758], ["N", 0.5489, 0.9686, 0.8092], ["O", 0.3715, 0.7154, 0.6289], ["O", 0.8479, 0.4262, 0.9171], ["Si", 0.7344, 0.6651, 0.8167], ["Si", 0.3057, 0.9952, 0.9502], ["Si", 0.486, 0.2178, 0.7471], ["Si", 0.0421, 0.7615, 0.8923], ["O", 0.9267, 0.3121, 0.6732], ["O", 0.8582, 0.2276, 0.9588], ["Al", 0.9998, 0.9914, 0.6927], ["Si", 0.9967, 0.6279, 0.6413], ["O", 0.8549, 0.8319, 0.6808], ["Si", 0.9947, 0.4593, 0.6918], ["O", 0.4425, 0.9973, 0.8715], ["O", 0.9167, 0.9359, 0.9625], ["O", 0.6743, 0.3542, 0.9602], ["N", 0.359, 0.2056, 0.7683], ["N", 0.3905, 0.0827, 0.8173], ["Al", 0.3179, 0.0278, 0.7804], ["O", 0.3485, 0.4778, 0.6683], ["O", 0.6991, 0.7702, 0.9295], ["O", 0.818, 0.8373, 0.8745], ["O", 0.8563, 0.6347, 0.6309], ["O", 0.2396, 0.3066, 0.6256], ["O", 0.8529, 0.1955, 0.6293], ["O", 0.9419, 0.7885, 0.916], ["Al", 0.1402, 0.796, 0.7502], ["O", 0.3656, 0.1488, 0.9644], ["O", 0.1231, 0.9373, 0.765], ["O", 0.5072, 0.4954, 0.9613], ["Al", 0.2708, 0.6979, 0.7104], ["Si", 0.7571, 0.4142, 0.8351], ["O", 0.667, 0.9213, 0.9632], ["Al", 0.0327, 0.536, 0.9227], ["O", 0.3446, 0.4426, 0.7683], ["Al", 0.0388, 0.342, 0.9479], ["O", 0.9754, 0.0585, 0.8497], ["O", 0.1758, 0.034, 0.6207], ["Al", 0.4667, 0.613, 0.7549], ["N", 0.6462, 0.6749, 0.7333], ["Al", 0.489, 0.8412, 0.9457], ["Al", 0.6782, 0.5001, 0.6439], ["O", 0.902, 0.374, 0.7703], ["Al", 0.7533, 0.8663, 0.747], ["O", 0.3841, 0.2456, 0.6561], ["Al", 0.5127, 0.1685, 0.6532], ["O", 0.1213, 0.7051, 0.9126], ["Si", 0.7762, 0.4781, 0.8914], ["N", 0.616, 0.3773, 0.737], ["N", 0.343, 0.1996, 0.8674], ["O", 0.2988, 0.8476, 0.772], ["Al", 0.2042, 0.4502, 0.8856], ["O", 0.2045, 0.5757, 0.8065], ["O", 0.1705, 0.0201, 0.6862], ["Si", 0.5634, 0.13, 0.8032], ["N", 0.226, 0.2305, 0.8149], ["Si", 0.0189, 0.0084, 0.7605], ["Si", 0.9093, 0.1567, 0.6594], ["Al", 0.4261, 0.6561, 0.66], ["O", 0.8816, 0.4294, 0.7172], ["Si", 0.2916, 0.9899, 0.7005], ["Al", 0.9722, 0.8098, 0.9512], ["N", 0.7018, 0.2731, 0.8139], ["O", 0.9704, 0.5722, 0.6734], ["O", 0.2187, 0.7932, 0.8326], ["N", 0.5296, 0.5006, 0.6281], ["Si", 0.5718, 0.0131, 0.892], ["Al", 0.6645, 0.5066, 0.946], ["O", 0.1476, 0.5225, 0.7016], ["O", 0.6739, 0.6058, 0.7854], ["Al", 0.7398, 0.2687, 0.937]]}, "definitions": "The barrier for holes is the channel's valence edge less the insulator's, and that for electrons is the insulator's conduction edge less the channel's. By our own rule, the glass's valence edge passes over one filled level for every 20 anions, which in oxides usually puts it 0.2 to 0.7 eV under the highest, and with nitrogen can put it further. Its conduction edge passes over up to as many empty levels that are spread over fewer than ten atoms.", "run_times": ["r²SCAN and HSE06 on the channel's crystal (4 atoms): 11 s on 16 vCPUs (Intel Xeon).", "melt, quench and vibrations of the glass with PET-MAD, 6 runs (122 atoms): 1,473 to 1,569 s each on 4 vCPUs (Intel Xeon).", "r²SCAN relaxation of the glass in the DFT code, 6 runs (122 atoms): 117 to 403 s each on 16 vCPUs (AMD EPYC, Intel Xeon).", "levels of the glass in the DFT code, once with HSE06 and twice with dielectric-dependent PBE0, 6 runs (122 atoms): 204 to 504 s each on 16 vCPUs (Intel Xeon).", "melt and quench of the insulator on the channel with PET-MAD, 10 runs (311 atoms): 795 to 2,153 s each on 16 vCPUs (AMD EPYC, Intel Xeon).", "r²SCAN relaxation of the stack in the DFT code, 10 runs (401 atoms): 369 to 894 s each on 16 vCPUs (AMD EPYC, Intel Xeon)."]}